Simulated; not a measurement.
{"formula": "Bi4Se3", "space_group": "R-3m", "property": "core-level shift in X-ray photoemission", "of": {"line": "Se 3d", "reference": "2H-NbSe₂, in space group 194"}, "method": {"name": "r²SCAN without spin–orbit coupling, with a core electron lifted to the Fermi level on one atom in a supercell of 112 atoms, and the valence electrons relaxed (ΔSCF). Our own script subtracts the reference crystal's result", "program": "VASP 6.6.1", "known_error": "In our tests on 43 lines of metals it missed the measured shifts by 0.3 eV on average, and Pd's and Pt's in intermetallics were about 0.6 too high."}, "notes": ["The sites of Se are numbered as the structure lists them, and a value without a site is the mean over its atoms.", "A positive shift is a higher binding energy than the reference's. The initial-state part is from the level's depth in the ground state, and the screening part is positive where the hole is screened less well than in the reference. Satellites, vibrations and surfaces are left out.", "The level's depth is from the crystal's own cell, and the screening part from two runs of the supercell with the same settings, with the hole and without. There the hole's atom is a species of its own, and the others may have softer PAW files.", "The reference was calculated at its measured structure."], "caution": "The crystal's structure or ground state is in some doubt; see the notes after the results.", "structure": {"cell": {"a": 4.269, "c": 40.78}, "sites": [["Bi", "6c", 0, 0, 0.1456], ["Bi", "6c", 0, 0, 0.2879], ["Se", "3a", 0, 0, 0], ["Se", "6c", 0, 0, 0.4156]], "relaxed_in": "r²SCAN+rVV10", "starting_structure": "a measured one from the Crystallography Open Database"}, "values": {"binding_energy_from_the_fermi_level_eV": 53.99, "binding_energy_shift_eV": 0.89, "initial_state_part_eV": 0.93, "screening_part_eV": -0.04, "binding_energy_from_the_fermi_level_by_site_eV": {"Se1": 53.96, "Se2": 54.01}, "binding_energy_shift_by_site_eV": {"Se1": 0.86, "Se2": 0.91}, "initial_state_part_by_site_eV": {"Se1": 0.85, "Se2": 0.97}, "screening_part_by_site_eV": {"Se1": 0.01, "Se2": -0.06}, "counted_from": "the Fermi level", "reference_counted_from": "the Fermi level"}, "ground_state": {"method": "r²SCAN+rVV10", "program": "our DFT code", "energy_above_hull_meV_per_atom": 5, "magnetic_order": "none"}, "notes_on_the_results": {"notes": ["The remaining notes are on the crystal's structure and ground state.", "The ground state's bands, in r²SCAN+rVV10, touch or overlap only slightly, and that functional can close a real gap."]}, "run_times": {"this_property": ["VASP, r²SCAN ground state with its core levels, 2 runs: 48 s (7 atoms, 432 k-points) and 56 s (6 atoms, 784 k-points) on 16 vCPUs (AMD EPYC).", "VASP, r²SCAN ΔSCF core-level binding energy from a ground state and a core-hole run, 3 runs: from 11 min (54 atoms, 3×3×3 k-mesh) to 33 min (112 atoms, 2×2×2 k-mesh) on 16 vCPUs, summing to 74 min.", "Together these used 20 vCPU-hours.", "Its runs, timed or not, include those on its reference."]}}